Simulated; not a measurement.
{"formula": "Cs3AgS2", "space_group": "R-3c", "property": "effective masses", "method": {"name": "r²SCAN+rVV10 without spin–orbit coupling or phonons, as the bare bands' conductivity masses, averaged over each edge's carriers at 300 K", "program": "The DFT code and BoltzTraP2 26.3.1", "known_error": "In our tests against HSE06 with spin–orbit coupling, r²SCAN's mean masses were 8% off for the electrons of 12 semiconductors and 13% off for the holes of nine, which were mostly too light."}, "notes": ["A carrier's mass is the harmonic mean over directions.", "The distance to the next band is the least at one k-point, among the states within 0.1 eV of the edge.", "Spin–orbit coupling splits a degenerate valence top, and can make the holes' density-of-states mass lighter.", "The remaining notes are on the crystal's structure and ground state.", "r²SCAN+rVV10 puts Cu's and Ag's filled d levels too high, so such a compound's gap is typically 0.6 to 1.1 eV too narrow, and can close."], "values": {"electron_mass_mₑ": 0.46, "electron_masses_by_direction_mₑ": {"in the ab plane": 0.57, "along c": 0.32}, "electron_density_of_states_mass_mₑ": 0.46, "effective_density_of_conduction_states_at_300_K_per_cm3": 7.9e+18, "conduction_bottom_at": "Γ", "distance_to_the_next_conduction_band_eV": 0.91, "hole_mass_mₑ": 2.8, "hole_masses_by_direction_mₑ": {"in the ab plane": 2.9, "along c": 2.7}, "hole_density_of_states_mass_mₑ": 4.0, "effective_density_of_valence_states_at_300_K_per_cm3": 2e+20, "valence_top_at": "Γ", "distance_to_the_next_valence_band_eV": 0.0}, "structure": {"cell": {"a": 9.363, "c": 18.76}, "sites": [["Cs", "18e", 0.2769, 0, 0.25], ["Ag", "6b", 0, 0, 0], ["S", "12c", 0, 0, 0.1246]], "relaxed_in": "r²SCAN+rVV10", "starting_structure": "a calculated one, made by putting other elements into a structure from the Materials Project or the Crystallography Open Database and relaxing it with the learned potential PET-OMat"}, "ground_state": {"method": "r²SCAN+rVV10", "program": "dft", "energy_above_hull_meV_per_atom": 0, "magnetic_order": "none"}, "notes_on_the_results": {"notes": ["Two bands meet at the valence top, to within 5 meV."]}, "run_times": {"this_property": ["r²SCAN+rVV10 single point with band energies (12 atoms, 3×3×3 k-mesh, bands at 19 k-points): 8 s on 4 vCPUs (AMD EPYC).", "r²SCAN+rVV10 single point with band energies, 5 runs (12 atoms, 3×3×3 k-mesh): from 8 s (bands at 34 k-points) to 27 s (bands at 320 k-points) on 16 vCPUs (Intel Xeon), summing to 96 s.", "BoltzTraP2, band interpolation and Boltzmann transport (12 atoms, 5 bands, 216 irreducible k-points): 7 s on 4 vCPUs (AMD EPYC).", "Together these used 27 vCPU-minutes."]}}